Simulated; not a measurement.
{"material": "A free film of antipolar orthorhombic (Pbca) Hf0.5Zr0.5O2 with (201) faces, 3 layers of cations thick, at its crystal's own lattice, bare", "series": ["A free film of antipolar orthorhombic (Pbca) Hf0.5Zr0.5O2 with (201) faces, at its crystal's own lattice, bare. What changes is the thickness.", "A free film of Hf0.5Zr0.5O2 with faces that come from the fluorite cube's {110}, 3 layers of cations thick, at its crystal's own lattice, bare. What changes is the phase and its face.", "A free film of a compound in the phase antipolar orthorhombic (Pbca) with (201) faces, 3 layers of cations thick, at its crystal's own lattice, bare. What changes is the compound."], "method": "Plane-wave PAW DFT in VASP 6.6.1, with static nuclei and a 600 eV cutoff, on a neutral periodic film of Zr6Hf6O24 with 14 Å of vacuum and a dipole correction. It was cut from the crystal's r²SCAN+rVV10 structure (indexed on a cell of 10.023, 5.238 and 5.063 Å at 90.0°, 90.0° and 90.0°), with a face of 5.238 × 14.248 Å at 90.0°. Hf and Zr fill alternate planes, which cross the film. Energies are on a 2×1 k-mesh that is shifted off Γ. Levels are on a 2×2 one with Γ, which can miss a band's edge, and so are HSE06's energies, as differences from r²SCAN+rVV10's. One-shot HSE06 is HSE06's energy and levels on r²SCAN+rVV10's orbitals, without self-consistency. There is no vibrational energy, substrate or electrode. The learned potential PET-MAD, with an electrostatic term of ours, relaxed 2542 arrangements of a face on 5 cuts of the crystal, with the inside held, and then 132 whole films. It also relaxed 12 starts made from the forms that like films take at another thickness or strain, in a smaller cell or in a like compound, or from its own with Hf and Zr exchanged. With steps from PET-MAD, r²SCAN+rVV10 relaxed 11 structures, and this is the lowest that keeps the phase. The others ended -0.51, +0.54, +1.05, -1.29, -1.38, -2.01, -2.16, -2.42, -2.52 and -2.73 eV from it. One that only DFT keeps may have little or no barrier against leaving its phase. No larger cell was searched, and no other phase unless this film or a like one fell into it. Every atom was free, with no symmetry. The other functionals' values are single points on that structure and on its crystal's. By our own marks, a film keeps its phase if at most a twentieth of its middle layers' bonds break, as few are new, and as vectors they lie within 0.35 Å of the crystal's on average. A bond that moves by over 1.2 Å counts as broken.", "known_errors": ["r²SCAN+rVV10's bare surface energies, as means over Wulff shapes, against 17 measured on oxides, nearly all by calorimetry on powders: 28% off on average (our mark is 25%), and 7 are too large in size; the changes between them are 79% off (mark 50%), and 37 of 49 go the right way. This missed our marks. The measurements disagree too: monoclinic ZrO2 has 3.45 J/m² by its heat of solution (Radha et al., 2009), and 1.93 by that of adsorbing water (Drazin and Castro, 2015).", "r²SCAN+rVV10's shifts of the outer atoms, against 18 from diffraction on TiO2, Al2O3, MgO and ZnO: 64% off on average (our mark is 40%), and 12 are too large in size; 16 of 18 have the right sign. This missed our marks.", "The crystals' ionisation energies in HSE06, one-shot or self-consistent, against 9 from photoemission on oxides and GaN: 7% off on average (our mark is 10%), and 3 are too large in size; the changes between them are 71% off (mark 50%), and 24 of 27 go the right way. This missed our marks.", "A search with twice the effort, from another seed, found a lower form, by over 0.02 J/m², in 0 of 40 bare films that keep their phase. The largest gain was 0.00 J/m², or 0% of their mean surface energy.", "The records give the forms so found, but a film with no such start may have missed as much.", "In PBEsol, Quantum ESPRESSO's energies for each area differ from VASP's by 1.1% on average, in 82 of our bare films.", "On average over the 306 of our bare Hf0.5Zr0.5O2 films that had both, one-shot HSE06 differs from self-consistent HSE06 by 0.2% in the energy for each area, +0.05 eV (+0.6%) in the ionisation energy and +0.13 eV (+2.4%) in the gap."], "doubts": ["Some of these results are doubtful; see the notes after them."], "thickness_at_the_crystal's_density_nm": 0.53, "r²SCAN+rVV10_phase": "Of the 28 bonds that its middle has as cut, it has broken 0, and it has made 1 new. As vectors they lie 0.32 Å from the crystal's. The coordination there is 4.7. So it keeps its phase. It is only metastable, as another film that was found lies 2.73 eV a cell (227 meV per cation) lower in r²SCAN+rVV10, at the same lattice. Of the 28 bonds that that one's middle has as cut, it has broken 8, and it has made 0 new. As vectors they lie 0.72 Å from the crystal's. The coordination there is 5.5. So it has left its phase, as it was cut.", "energies": {"about": "The film's energy over that of its crystal, for the area of its two faces, so it's their mean.", "surface_energy_J_per_m2": {"r²SCAN+rVV10": 1.957, "r²SCAN": 1.7, "PBEsol": 1.594, "LDA": 1.872, "one-shot HSE06": 1.533, "HSE06": 1.528, "spread_as_percent_of_the_main_value": 22}, "the_compound's_usual_phase": "monoclinic (P2₁/c)", "the_film's_energy_over_that_phase's_crystal_meV_per_cation": {"r²SCAN+rVV10": 1541.4, "r²SCAN": 1360.8, "PBEsol": 1278.2, "LDA": 1480.6, "one-shot HSE06": 1244.9, "HSE06": 1242.2}, "its_own_crystal's_part_of_that_meV_per_cation": {"r²SCAN+rVV10": 21.6, "r²SCAN": 40.9, "PBEsol": 40.9, "LDA": 26.8, "one-shot HSE06": 54.8, "HSE06": 55.4}}, "r²SCAN+rVV10_stress": {"about": "The film's stress beyond its crystal's, as the mean of its two faces. It's positive where a face would shrink, and x is along the cell's first axis.", "surface_stress_N_per_m": {"xx": -0.96, "yy": 1.6, "xy": 0.59}}, "levels_eV": {"the_top's_vacuum_over_the_bottom's": {"r²SCAN+rVV10": -1.33, "r²SCAN": -1.34, "PBEsol": -1.27, "LDA": -1.27, "HSE06": -1.39}, "about_the_edges": "Against the vacuum beside each face. The film's own edges are its last filled and first empty levels, wherever in the film they lie. The crystal's edges are those of the bulk, placed by the mean potential at the middle layers' cations, so they leave out surface states and confinement.", "the_film's_own_edges": {"r²SCAN+rVV10": {"top": {"ionisation_energy": 5.94, "electron_affinity": 2.77}, "bottom": {"ionisation_energy": 7.28, "electron_affinity": 4.1}, "gap": 3.18}, "one-shot HSE06": {"top": {"ionisation_energy": 6.74, "electron_affinity": 2.39}, "bottom": {"ionisation_energy": 8.07, "electron_affinity": 3.72}, "gap": 4.36}, "HSE06": {"top": {"ionisation_energy": 6.65, "electron_affinity": 2.47}, "bottom": {"ionisation_energy": 8.04, "electron_affinity": 3.85}, "gap": 4.18}}, "the_crystal's_edges": {"r²SCAN+rVV10": {"top": {"ionisation_energy": 6.81, "electron_affinity": 2.33}, "bottom": {"ionisation_energy": 8.14, "electron_affinity": 3.66}, "gap": 4.48}, "one-shot HSE06": {"top": {"ionisation_energy": 7.58, "electron_affinity": 1.88}, "bottom": {"ionisation_energy": 8.91, "electron_affinity": 3.21}, "gap": 5.7}, "HSE06": {"top": {"ionisation_energy": 7.57, "electron_affinity": 1.95}, "bottom": {"ionisation_energy": 8.95, "electron_affinity": 3.34}, "gap": 5.61}}}, "r²SCAN+rVV10_structure": {"about": "Coordinations are Hoppe's effective ones, with their weighted bond lengths. An anion's charge is Bader's, with its hydrogens'. A face's anions are those down to 1.2 Å under its outer layer of cations.", "space_group_within_0.05_A": "P1", "its_cut_leaves_two_like_faces": false, "the_crystal": {"coordination": 6.9, "bond_A": 2.141, "bader_charge_e": 2.67, "anions": ["8 O on 3 cations at 2.11 Å, -1.33 e", "8 O on 4 cations at 2.18 Å, -1.34 e"]}, "layers_of_cations_from_the_top": {"coordination": [5.3, 4.7, 4.7], "bond_A": [2.07, 2.061, 2.036], "bader_charge_e": [2.58, 2.6, 2.53]}, "each_face's_anions_and_any_foreign_ones_inside": {"top": ["6 O on 2 cations at 1.98 Å, -1.26 e", "4 O on 3 cations at 2.10 Å, -1.29 e", "3 O on 4 cations at 2.23 Å, -1.35 e"], "bottom": ["1 O on 1 cation at 1.75 Å, -1.05 e", "3 O on 2 cations at 1.99 Å, -1.25 e", "5 O on 3 cations at 2.10 Å, -1.31 e", "1 O on 4 cations at 2.22 Å, -1.37 e"]}, "cell_A": [[5.238, 0.0, 0.0], [0.0, 14.248, 0.0], [0.0, 0.0, 21.3]], "fractional_positions": {"O": "0.7305 0.6749 0.6703; 0.2503 0.8850 0.6539; 0.7443 0.8984 0.6479; 0.1652 0.0739 0.6295; 0.6544 0.1374 0.6151; 0.0483 0.5055 0.5944; 0.2256 0.7301 0.5850; 0.7269 0.7732 0.5623; 0.2085 0.2718 0.5584; 0.3585 0.9405 0.5428; 0.8272 0.9960 0.5419; 0.6015 0.5996 0.5411; 0.7500 0.3126 0.5365; 0.2763 0.1126 0.4976; 0.1083 0.8142 0.4806; 0.3600 0.4050 0.4792; 0.7640 0.1486 0.4752; 0.8922 0.4802 0.4616; 0.6208 0.8618 0.4448; 0.4446 0.6475 0.4276; 0.2676 0.2322 0.4058; 0.2653 0.9979 0.4030; 0.7897 0.0195 0.3905; 0.0231 0.8133 0.3297", "Hf": "0.5184 0.7853 0.6424; 0.0219 0.8800 0.5746; 0.0355 0.4020 0.5328; 0.5539 0.0054 0.4656; 0.5497 0.5263 0.4649; 0.0659 0.1163 0.4164", "Zr": "0.5003 0.0096 0.6197; 0.9092 0.6344 0.5948; 0.9749 0.1498 0.5696; 0.4624 0.2528 0.4888; 0.4484 0.7525 0.4872; 0.9842 0.8837 0.3965"}}, "notes_on_the_results": {"doubts": ["Any faces with which it leaves its phase are passed over, so its faces needn't be those that it has at other thicknesses.", "It was cut through a plane of cations, which left at least one face grooved or stepped, with its outer plane only partly filled. Its layers here are equal groups of cations in order of their heights as cut, and one may span two planes. It's so thin that our marks say little about its phase.", "No barrier towards the lower film was calculated, so this one may only rest on a shoulder on the way there."]}, "run_times": ["a crystal's r²SCAN+rVV10 relaxation in VASP, with steps from PET-MAD, 5 runs (12 to 24 atoms): 246 to 776 s each on 16 vCPUs (AMD EPYC, Intel Xeon).", "a search of the faces with the learned potential PET-MAD, 6 runs (36 atoms): 391 to 1,104 s each on 16 vCPUs (AMD EPYC, Intel Xeon).", "a film's r²SCAN+rVV10 relaxation in VASP, with steps from PET-MAD, 15 runs (36 atoms): 361 to 2,251 s each on 16 vCPUs (AMD EPYC, Intel Xeon).", "relaxations with the learned potential PET-MAD, 3 runs (36 atoms): 52 to 85 s each on 8 vCPUs (AMD EPYC).", "a film's single points in VASP, in r²SCAN+rVV10, r²SCAN, PBEsol and the LDA, with Bader's charges by critic2 (36 atoms): 588 s on 16 vCPUs (AMD EPYC).", "a film's one-shot HSE06 single point in VASP, after one in r²SCAN+rVV10 (36 atoms): 618 s on 16 vCPUs (AMD EPYC).", "a film's HSE06 single point in VASP, after one in r²SCAN+rVV10 (36 atoms): 2,288 s on 32 vCPUs (AMD EPYC).", "a crystal's single points in VASP, in r²SCAN+rVV10, r²SCAN, PBEsol and the LDA, with Bader's charges by critic2, 3 runs (12 to 24 atoms): 315 to 505 s each on 16 vCPUs (AMD EPYC).", "a crystal's one-shot HSE06 single point in VASP, after one in r²SCAN+rVV10, 2 runs (24 atoms): 281 to 642 s each on 16 vCPUs (AMD EPYC, Intel Xeon).", "a crystal's HSE06 single point in VASP, after one in r²SCAN+rVV10, 3 runs (12 to 24 atoms): 929 to 11,664 s each on 32 vCPUs (AMD EPYC).", "a crystal's one-shot HSE06 single point in VASP, after one in r²SCAN+rVV10 (12 atoms): 210 s on 8 vCPUs (AMD EPYC)."]}